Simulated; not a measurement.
{"material": "amorphous Si₇₄C₁₃N₁₃ at 2.398 g/cm³", "nominal_atomic_percent": {"C": 13.0, "N": 13.0, "Si": 74.0}, "how_its_cells_were_made": "Learned potentials (NEPs) cooled 6 melts of about 100 atoms (starting temperature 3100 to 3900 K) at 7.3 to 30 K/ps, at the stated density. Of several coolings of each, the amorphous one of lowest energy was annealed by the learned potential PET-MAD. The amorphous ones were 2 from NEP89 and 4 from the NEP fitted to PBEsol. VASP, in r²SCAN+rVV10 without spin, then relaxed each glass's atoms at 0 K. Springs hindered gas molecules from forming while it was hot. The density is an input. So fast a quench leaves far more dangling bonds than a real film has, and the composition may really crystallise or unmix.", "cell": "Number 3 of 6. One cell's values scatter about the glass's.", "atoms_in_the_cell": {"C": 13, "N": 12, "Si": 72}, "structure": {"method": "A learned potential's quench, last relaxed in r²SCAN+rVV10 by our DFT code.", "cubic_cell_side_angstrom": 11.756, "positions_angstrom": {"C": [[4.2, 0.63, 6.73], [4.04, 5.17, 10.1], [5.01, 0.75, 3.93], [8.06, 11.27, 5.04], [6.37, 0.99, 1.04], [7.94, 1.99, 3.35], [4.57, 7.11, 3.19], [5.48, 0.13, 6.75], [2.22, 11.14, 3.98], [7.34, 8.84, 3.02], [1.98, 0.63, 4.51], [8.89, 2.91, 7.18], [9.18, 2.02, 6.3]], "N": [[7.75, 1.13, 0.62], [10.63, 1.03, 4.01], [3.71, 7.92, 5.73], [0.41, 3.12, 4.91], [11.69, 0.59, 6.56], [5.24, 9.92, 4.67], [2.45, 5.55, 5.05], [4.55, 9.96, 2.27], [1.88, 8.21, 3.66], [1.81, 4.1, 2.62], [1.33, 9.72, 6.06], [3.24, 3.09, 4.88]], "Si": [[10.64, 3.32, 1.06], [6.1, 1.75, 2.72], [3.06, 0.06, 8.15], [4.85, 4.34, 7.37], [10.68, 11.02, 10.75], [5.51, 8.84, 3.16], [4.26, 10.08, 0.54], [8.07, 1.39, 10.66], [4.07, 4.54, 5.3], [2.79, 5.09, 8.46], [5.35, 8.53, 5.83], [10.23, 1.35, 9.75], [1.08, 9.63, 4.3], [6.17, 11.51, 5.07], [5.2, 3.77, 1.91], [6.91, 7.05, 8.7], [6.9, 5.37, 7.06], [9.83, 9.02, 7.65], [5.51, 8.1, 0.08], [10.79, 1.16, 2.2], [8.83, 4.87, 1.45], [10.93, 5.92, 6.18], [4.72, 3.43, 9.51], [10.86, 4.27, 4.42], [6.74, 4.67, 0.26], [0.52, 11.75, 0.67], [3.05, 5.39, 11.69], [11.7, 2.93, 10.74], [6.99, 11.2, 10.17], [8.47, 10.35, 3.39], [1.01, 11.09, 7.2], [1.54, 6.22, 6.62], [1.64, 8.73, 10.14], [3.37, 9.42, 8.65], [9.02, 7.75, 9.44], [1.92, 9.87, 0.46], [8.65, 9.68, 11.03], [5.59, 8.86, 8.08], [2.84, 3.53, 1.31], [3.6, 1.39, 10.12], [5.34, 5.42, 3.58], [8.59, 10.86, 6.88], [0.27, 1.36, 5.02], [3.1, 7.17, 4.33], [3.87, 7.04, 1.41], [7.35, 5.39, 4.72], [1.85, 3.88, 4.31], [7.76, 8.41, 1.16], [0.2, 4.78, 2.29], [9.84, 7.94, 5.57], [0.05, 6.77, 1.1], [9.66, 7.15, 1.82], [1.17, 6.48, 10.84], [7.59, 7.72, 4.64], [1.79, 8.06, 1.89], [8.43, 4.17, 8.38], [10.28, 5.66, 8.5], [3.62, 1.43, 5.06], [0.53, 4.75, 9.39], [7.01, 3.34, 10.12], [11.68, 9.88, 8.93], [1.84, 1.84, 11.63], [8.62, 3.79, 3.51], [4.08, 10.92, 3.59], [5.26, 0.25, 11.51], [6.56, 10.97, 7.97], [5.62, 6.2, 10.47], [10.16, 0.81, 7.43], [8.59, 0.66, 2.02], [8.94, 1.16, 4.66], [10.49, 9.04, 3.6], [2.36, 8.45, 6.75]]}}, "density": {"method": "It's an input.", "g_per_cm3": 2.4}, "pressure": {"method": "The static pressure at that density, in r²SCAN+rVV10 by our DFT code.", "known_error": "It was within 1.5 GPa of VASP's in 19 films. It depends on the quench, and isn't a prediction of a deposited film's stress.", "gpa": -2.2}, "thermal_conductivity": {"method": "Calculated by the harmonic theory of Allen and Feldman, in r²SCAN+rVV10 without spin, by our plane-wave PAW DFT code. That relaxed the cell's atoms again at its volume, to 0.003 eV/Å, and found its force constants by perturbation theory, at 500 eV and the k-point (¼, ¼, ¼). They were interpolated to 4×4×4 wavevectors. The long-ranged forces of the Born charges are left out in this cell, where the filled and empty levels at that k-point, which may be a defect's, lie within 0.5 eV, and the levels there are smeared by 0.05 eV. A mode's diffusivity sums its couplings to the others by the heat flux, and we gave that sum's delta function a Gaussian's standard deviation of 1.3 meV, which is four spacings of the lower half of the modes. The modes have Bose–Einstein statistics, and the structure is frozen at every temperature. Anharmonicity, the long free paths of sound waves, any electrons' heat and a film's interfaces are left out.", "known_error": "It failed its check, and can read far too low. For 17 films of silicon nitride, silicon and carbon at room temperature, it gave a median 0.7 of the measured value, and 0.4 to 1.0 for eight in ten. It told them apart no better than one constant does. Hydrogenated silicon came out at a third of the measured value, and a bulk diamond-like carbon at under a tenth. Three carbon films read 0.8 to 1.5 at room temperature, and 0.4 to 0.9 at 100 K.", "cautions": ["Some of these results are doubtful; see the notes after them."], "at_300_k_w_per_m_k": 0.803, "along_x_y_and_z_at_300_k_w_per_m_k": [0.886, 0.756, 0.766], "by_temperature_w_per_m_k": {"100 K": 0.428, "150 K": 0.596, "200 K": 0.699, "250 K": 0.762, "300 K": 0.803, "400 K": 0.849, "500 K": 0.872, "600 K": 0.886}, "notes_on_the_results": {"cautions": ["In this cell, halving or doubling the Gaussian changes the value at 100 K by 15%."]}}, "run_times": ["r²SCAN+rVV10 relaxation, perturbation theory and Allen–Feldman sums in our DFT code (97 atoms): 503 s on 16 vCPUs (AMD EPYC)."]}